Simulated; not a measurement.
{"material": "amorphous Al₅₅Si₂₆B₁₉ oxide", "family": "silicate glasses and oxynitrides", "design": {"base": "Al", "second": "Si", "second_percent": 26, "third": "B", "third_percent": 19, "fourth": null, "fourth_percent": 0, "nitrogen": 0}, "nominal_atomic_percent": {"Al": 20.91, "B": 7.22, "O": 61.98, "Si": 9.89}, "method": "One cell of this glass, which learned potentials quenched from the melt and DFT then relaxed. One cell's values scatter about the glass's. Springs kept the hot anions from pairing. So fast a quench leaves more disorder than a real glass has, and the composition may really crystallise or unmix. VASP then calculated the cells in r²SCAN+rVV10 at one k-point, without spin. A learned potential proposes how the ions follow a strain or a field, and directions in which it slides are pinned. That can leave one cell's modulus a fifth too high. The moduli are Voigt's averages, an upper bound. Neighbours are counted within 1.32 times the cation's usual distance to its three nearest anions, and their means are over the cations. The mean bond length averages each kind of bond's median. The formation energy is from the elements' crystals and molecules, with no correction. The electrons' responses are plain r²SCAN's. The spectrum is of independent electrons on a finer mesh, with the empty bands raised by HSE06's shift. Tauc's line is fitted where α is 30,000 to 200,000 per cm, and no gap is given where it ends well below the cells' lowest transitions. The index is at 633 nm, from ε∞ in a finite field, with that spectrum's dispersion.", "check_against_measurements": {"summary": "Against measurements on dense films and bulk glasses of oxides and oxynitrides, this method's mean error, and its root-mean-square error in a change, were: density 1% low and 5% (45 cases); Young's modulus 18% low and 21% (29 cases); index 1% high and 3% (34 cases); dielectric constant κ 3% low and 37% (76 cases); Tauc gap 13% low and 23% (31 cases, and 1 with no value). Over amorphous materials of all sorts, they were 1% high and 2% for 50 bond lengths, and 1% high and 13% for 53 coordination numbers. No formation energy or thermal conductivity was compared.", "properties": {"density": {"bar": "met", "least_change_taken_as_resolved": "12%"}, "Young's modulus": {"bar": "missed, with an error in a change of 21% (23% among films), against a bar of 11% and 64% for predicting no change", "least_change_taken_as_resolved": "26%"}, "refractive index": {"bar": "missed, with an error in a change of 4.1% among films, against a bar of 3.5% and 19% for predicting no change", "least_change_taken_as_resolved": "7%"}, "dielectric constant κ": {"bar": "missed, with an error in a change of 37% (45% among films), against a bar of 15% and 90% for predicting no change", "least_change_taken_as_resolved": "45%"}, "Tauc gap": {"bar": "missed, with an error in a change of 23%, against a bar of 9% and 39% for predicting no change", "least_change_taken_as_resolved": "26%"}, "mean bond length": {"bar": "missed, with an error in a change of 2.7% among films, against a bar of 2% and 22% for predicting no change", "least_change_taken_as_resolved": "4%"}, "mean coordination number": {"bar": "missed, with an error in a change of 13% (15% among films), against a bar of 10% and 69% for predicting no change", "least_change_taken_as_resolved": "17%"}}}, "atoms_in_the_cell": {"Al": 21, "B": 7, "O": 62, "Si": 10}, "density_g_per_cm3": 2.625, "youngs_modulus_gpa": 94.41, "mean_coordination": 4.158, "mean_bond_length_angstrom": 1.709, "formation_energy_ev_per_atom": -2.987, "static_dielectric_constant": 6.245, "refractive_index": 1.571, "tauc_gap_ev": 6.395, "bulk_modulus_gpa": 61.581, "shear_modulus_gpa": 37.932, "electronic_dielectric_constant": 2.439, "hse06_gap_between_levels_at_gamma_ev": 6.265, "failures": [], "structure_from_the_learned_potential": {"cubic_cell_side_angstrom": 10.674, "positions_angstrom": {"Al": [[1.362, 9.539, 5.294], [2.448, 7.352, 7.276], [2.553, 2.351, 8.337], [8.695, 2.499, 7.964], [5.726, 8.888, 2.153], [5.018, 5.57, 6.22], [6.079, 4.426, 1.242], [2.456, 2.132, 2.312], [7.114, 8.155, 6.577], [8.434, 2.283, 4.557], [3.693, 5.11, 2.462], [9.338, 10.168, 5.186], [3.675, 7.564, 4.483], [8.68, 5.71, 2.972], [6.386, 3.167, 6.106], [0.161, 3.674, 9.906], [0.057, 4.916, 7.228], [5.595, 3.672, 8.902], [2.799, 3.262, 0.014], [4.009, 0.132, 0.434], [10.2, 7.605, 5.466]], "B": [[2.166, 9.76, 9.203], [2.893, 10.501, 7.228], [5.81, 3.59, 3.844], [6.405, 7.121, 4.194], [9.848, 4.823, 4.771], [2.434, 4.489, 6.88], [4.561, 6.858, 0.951]], "O": [[7.738, 4.532, 1.844], [5.354, 7.933, 3.702], [1.277, 7.917, 6.031], [10.54, 4.206, 5.688], [2.688, 9.266, 7.919], [8.792, 2.135, 2.561], [7.072, 2.33, 8.962], [0.893, 10.267, 9.109], [8.626, 8.534, 5.717], [8.153, 2.863, 6.312], [9.433, 0.98, 8.308], [2.607, 7.019, 8.988], [9.941, 1.121, 4.372], [6.01, 4.412, 7.367], [1.453, 2.486, 9.759], [5.114, 3.744, 2.679], [1.719, 3.37, 7.227], [9.69, 6.249, 1.691], [2.697, 3.847, 1.75], [2.578, 10.621, 5.946], [3.864, 3.238, 9.219], [6.214, 9.617, 6.684], [1.468, 4.908, 10.241], [5.646, 4.425, 4.913], [7.493, 7.31, 8.032], [8.939, 4.147, 4.005], [0.762, 1.937, 2.274], [9.461, 6.508, 9.7], [0.859, 7.431, 0.271], [10.583, 9.122, 4.342], [8.108, 0.312, 10.644], [9.789, 10.521, 1.965], [5.226, 10.57, 4.488], [3.24, 0.834, 8.042], [2.898, 9.768, 10.304], [4.416, 10.147, 2.125], [3.679, 4.46, 6.482], [3.912, 7.118, 6.216], [3.28, 1.68, 0.824], [5.707, 1.607, 6.453], [7.346, 6.747, 3.359], [5.821, 4.62, 10.272], [3.049, 1.19, 3.601], [5.111, 8.039, 0.746], [10.627, 10.296, 6.516], [7.269, 9.606, 2.08], [9.101, 8.561, 0.501], [5.496, 0.565, 10.321], [5.182, 5.905, 1.746], [7.767, 0.457, 5.159], [9.892, 6.55, 7.141], [6.699, 2.613, 4.127], [3.25, 6.398, 0.758], [9.578, 3.267, 0.331], [6.96, 2.487, 0.812], [2.922, 9.138, 4.047], [6.356, 6.827, 5.564], [9.869, 6.178, 4.421], [1.694, 5.638, 7.107], [3.214, 6.099, 3.739], [9.883, 3.845, 8.403], [9.534, 8.886, 8.422]], "Si": [[3.847, 10.499, 3.682], [2.007, 6.478, 10.336], [10.276, 10.3, 8.115], [8.528, 9.905, 1.138], [6.882, 1.31, 10.296], [8.388, 3.118, 1.336], [9.052, 7.332, 8.356], [10.15, 1.189, 2.749], [6.209, 0.245, 5.75], [9.934, 7.187, 0.449]]}}, "structure_relaxed_by_dft": {"cubic_cell_side_angstrom": 10.66, "positions_angstrom": {"Al": [[1.362, 9.529, 5.284], [2.452, 7.344, 7.27], [2.55, 2.345, 8.327], [8.68, 2.5, 7.957], [5.71, 8.88, 2.143], [5.012, 5.563, 6.196], [6.069, 4.419, 1.244], [2.459, 2.143, 2.319], [7.103, 8.136, 6.572], [8.425, 2.281, 4.551], [3.674, 5.117, 2.449], [9.324, 10.153, 5.183], [3.655, 7.559, 4.476], [8.67, 5.708, 2.965], [6.38, 3.17, 6.094], [0.157, 3.669, 9.893], [0.073, 4.893, 7.212], [5.585, 3.686, 8.893], [2.792, 3.26, 0.014], [4.001, 0.134, 0.439], [10.191, 7.594, 5.458]], "B": [[2.159, 9.735, 9.205], [2.895, 10.482, 7.229], [5.803, 3.578, 3.827], [6.396, 7.122, 4.174], [9.843, 4.819, 4.76], [2.436, 4.477, 6.855], [4.57, 6.846, 0.939]], "O": [[7.725, 4.528, 1.853], [5.332, 7.926, 3.686], [1.279, 7.907, 6.023], [10.559, 4.201, 5.661], [2.68, 9.241, 7.914], [8.782, 2.128, 2.556], [7.067, 2.345, 8.959], [0.885, 10.245, 9.103], [8.619, 8.52, 5.72], [8.145, 2.864, 6.306], [9.404, 0.976, 8.298], [2.611, 7.001, 8.98], [9.929, 1.124, 4.372], [5.996, 4.416, 7.353], [1.45, 2.484, 9.744], [5.093, 3.727, 2.667], [1.711, 3.361, 7.217], [9.697, 6.221, 1.687], [2.679, 3.854, 1.743], [2.577, 10.605, 5.946], [3.859, 3.239, 9.204], [6.204, 9.598, 6.68], [1.453, 4.902, 10.233], [5.652, 4.427, 4.894], [7.479, 7.283, 8.023], [8.921, 4.142, 4.003], [0.766, 1.932, 2.265], [9.461, 6.487, 9.687], [0.864, 7.435, 0.276], [10.568, 9.115, 4.336], [8.104, 0.324, 10.64], [9.781, 10.499, 1.963], [5.225, 10.558, 4.485], [3.24, 0.829, 8.045], [2.893, 9.75, 10.305], [4.4, 10.134, 2.123], [3.674, 4.444, 6.43], [3.913, 7.107, 6.208], [3.274, 1.683, 0.825], [5.7, 1.61, 6.451], [7.342, 6.756, 3.341], [5.805, 4.639, 10.262], [3.056, 1.209, 3.61], [5.117, 8.028, 0.73], [10.614, 10.282, 6.511], [7.252, 9.605, 2.084], [9.076, 8.539, 0.501], [5.486, 0.562, 10.307], [5.179, 5.899, 1.752], [7.762, 0.455, 5.162], [9.884, 6.529, 7.123], [6.69, 2.597, 4.122], [3.248, 6.378, 0.765], [9.557, 3.258, 0.323], [6.935, 2.492, 0.818], [2.91, 9.138, 4.047], [6.35, 6.82, 5.548], [9.856, 6.176, 4.408], [1.701, 5.632, 7.098], [3.197, 6.092, 3.739], [9.87, 3.834, 8.385], [9.517, 8.864, 8.414]], "Si": [[3.843, 10.495, 3.68], [2.004, 6.469, 10.33], [10.254, 10.283, 8.111], [8.516, 9.891, 1.141], [6.87, 1.312, 10.286], [8.372, 3.117, 1.338], [9.042, 7.305, 8.341], [10.141, 1.183, 2.747], [6.202, 0.245, 5.75], [9.926, 7.174, 0.451]]}}, "run_times": ["melt and quench on the learned potential PET-MAD-S 1.6, 6 runs (97 to 100 atoms): 4,096 to 7,042 s each on 4 vCPUs (AMD EPYC).", "r²SCAN+rVV10 relaxation in VASP, 6 runs (97 to 100 atoms): 176 to 373 s each on 16 vCPUs (AMD EPYC, Intel Xeon).", "r²SCAN response to a field in VASP, 4 runs (97 to 100 atoms): 400 to 639 s each on 16 vCPUs (Intel Xeon).", "r²SCAN+rVV10 force constants in VASP, 4 runs (97 to 100 atoms): 402 to 674 s each on 16 vCPUs (AMD EPYC, Intel Xeon).", "r²SCAN+rVV10 elastic constants in VASP, 6 runs (97 to 100 atoms): 513 to 877 s each on 16 vCPUs (AMD EPYC, Intel Xeon).", "HSE06 levels in VASP, 4 runs (97 to 100 atoms): 79 to 121 s each on 16 vCPUs (AMD EPYC, Intel Xeon).", "r²SCAN optical spectrum in VASP, 4 runs (97 to 100 atoms): 267 to 545 s each on 16 vCPUs (AMD EPYC, Intel Xeon)."]}